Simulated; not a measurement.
{"formula": "TlYS2", "space_group": "R-3m", "property": "quasiparticle band gap", "method": {"name": "G₀W₀ from r²SCAN, without phonons or spin–orbit coupling, but for the values that name the coupling", "program": "dft", "known_error": "In our tests on nine simple compounds of Tl, Pb or Bi, G₀W₀ from r²SCAN was 0.3 eV too wide on average with spin–orbit coupling."}, "notes": ["For the gap with spin–orbit coupling, each band edge is moved as the coupling moves it in r²SCAN.", "The DFT code gives the quasiparticle levels, and our own scripts extrapolate them in plane waves and k-points and interpolate them onto a denser mesh of k-points.", "Coordinates of k are in the reciprocal axes of the conventional cell."], "caution": "Some of these results are doubtful; see the notes after them.", "structure": {"cell": {"a": 3.994, "c": 22.37}, "sites": [["Tl", "3a", 0, 0, 0], ["Y", "3b", 0, 0, 0.5], ["S", "6c", 0, 0, 0.2334]], "relaxed_in": "r²SCAN+rVV10", "starting_structure": "a calculated one from the Materials Project"}, "values": {"band_gap_eV": 2.55, "gap_type": "indirect", "valence_top_at": "zone-boundary point k = (0, 0, 1.5)", "conduction_bottom_at": "zone-boundary point k = (0, 0.5, 1)", "least_direct_gap_eV": 3.89, "least_direct_gap_at": "zone-boundary point k = (0.5, 0, 0.5)", "numerical_error_eV": 0.1, "quasiparticle_weight_at_valence_top": 0.78, "quasiparticle_weight_at_conduction_bottom": 0.81, "gap_between_the_same_states_in_r²SCAN_eV": 1.77, "gap_between_the_same_states_with_bare_exchange_eV": 6.8, "band_gap_with_spin_orbit_eV": 2.41, "least_direct_gap_with_spin_orbit_eV": 3.81}, "ground_state": {"method": "r²SCAN+rVV10", "program": "dft", "energy_above_hull_meV_per_atom": 0, "band_gap_eV": 1.73, "band_gap_with_spin_orbit_eV": 1.59, "magnetic_order": "none"}, "notes_on_the_results": {"notes": ["Those differ slightly, which adds to the error of any difference between the runs, and can by itself fail a check.", "G₀W₀ starts from r²SCAN without rVV10, whose gap on this structure is 1.77 eV.", "On 128 k-points, with the screening and the empty bands cut off at 100 eV, G₀W₀'s gap is an unconverged 2.29 eV. Extrapolating the mesh, from 32 and 128 points, changes that by +0.01 eV. Extrapolating the basis, by runs with harder PAW files and cutoffs of up to 400 eV on a coarser mesh, and by a remainder that is fitted to higher cutoffs in small cells, changes it by +0.25 eV. The numerical error is about ±0.10 eV, mostly from carrying the basis's effect from the coarser mesh to the edge states.", "The remaining notes are on the crystal's structure and ground state.", "An estimate puts this formula's other structure higher. It rests on a stored DFT result in the DFT code's r²SCAN, shifted by a fit to the scale of the DFT code's r²SCAN+rVV10. Only the shift depends on a structure that a learned potential relaxed."]}, "run_times": {"this_property": ["G₀W₀@r²SCAN quasiparticle energies with their ground state, 3 runs (4 atoms, 252 bands, 100 eV screening cutoff): from 4 s (4 k-points) to 14 s (128 k-points) on 4 vCPUs (AMD EPYC), summing to 25 s.", "G₀W₀@r²SCAN quasiparticle energies with their ground state, 3 runs (4 atoms, 4 k-points): from 23 s (518 bands, 165 eV screening cutoff) to 4.5 min (1,894 bands, 400 eV screening cutoff) on 4 vCPUs, summing to 5.6 min.", "r²SCAN+rVV10 single point with band energies (4 atoms, 100 k-points, bands at 16 k-points): 5 s on 4 vCPUs (AMD EPYC).", "r²SCAN single point, 2 runs (4 atoms): 3 s (100 k-points) and 6 s (400 k-points) on 4 vCPUs (AMD EPYC).", "r²SCAN single point with band energies, 3 runs (4 atoms, 100 k-points): from 5 s (bands at 19 k-points) to 7 s (bands at 80 k-points) on 4 vCPUs (AMD EPYC), summing to 18 s.", "r²SCAN+SOC single point with band energies (4 atoms, 100 k-points, with a search for the band edges over many further k-points): 8 s on 16 vCPUs (AMD EPYC).", "Together these used 28 vCPU-minutes."]}}